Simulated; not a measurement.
{"formula": "LiSc2I6", "space_group": "P-1", "property": "band gap", "method": {"name": "HSE06, without phonons or spin–orbit coupling, but for the values that name the coupling", "program": "dft", "known_error": "We have no test on such magnets, and in our tests on 44 magnetic insulators of 3d metals HSE06 missed the measured gap by 0.7 eV on average."}, "notes": ["Whether the gap is direct is judged in the zone of the magnetic cell, which is twice as large as the crystal's primitive cell and folds its bands.", "That is with the moments along c, and is only an estimate, since a magnet's band edges may be other states in the two methods.", "The remaining notes are on the crystal's structure and ground state.", "r²SCAN+rVV10 can choose the wrong magnetic order, or give one to a crystal that really has none."], "caution": "The crystal's structure or ground state is in some doubt; see the notes after the results.", "structure": {"cell": {"a": 7.373, "b": 8.151, "c": 11.091, "alpha": 79.44, "beta": 77.43, "gamma": 73.9}, "sites": [["Li", "2i", 0.0053, 0.2516, 0.4918], ["Sc", "2i", 0.0013, 0.0614, 0.1806], ["Sc", "2i", 0.0024, 0.5976, 0.1759], ["I", "2i", 0.2313, 0.5909, 0.9169], ["I", "2i", 0.2402, 0.4151, 0.59], ["I", "2i", 0.2424, 0.9196, 0.5874], ["I", "2i", 0.2466, 0.0801, 0.9227], ["I", "2i", 0.2479, 0.2528, 0.2415], ["I", "2i", 0.2675, 0.7443, 0.2491]], "relaxed_in": "r²SCAN+rVV10", "starting_structure": "a calculated one from the Alexandria database"}, "values": {"band_gap_eV": 1.08, "gap_type": "indirect", "least_direct_gap_eV": 1.12, "band_gap_with_spin_orbit_eV": 1.08, "sizes_of_the_largest_moments_within_atomic_spheres_μB": {"Sc": 0.34}}, "ground_state": {"method": "r²SCAN+rVV10", "program": "dft", "energy_above_hull_meV_per_atom": 17, "band_gap_eV": 0.43, "band_gap_with_spin_orbit_eV": 0.43, "magnetic_order": "antiferromagnetic"}, "notes_on_the_results": {"notes": ["Spin–orbit coupling doesn't change the gap in r²SCAN+rVV10 on this structure, and so is taken not to change HSE06's.", "The coupling changes the ground state's gap by at most a third, and on average narrows its direct gaps by under a third of the least one, so the bands are taken not to be inverted by it.", "The remaining notes are on the crystal's structure and ground state.", "The crystal's relaxation began in space group C2/m with 9 atoms in the primitive cell, and didn't keep that symmetry.", "The crystal lies 17 meV per atom above another structure of this formula, one built by analogy with a form of NaSc₂I₆, in space group P31c.", "The pattern of the opposed spins is in doubt, since the order that was lowest in rougher runs seems to lack a change of structure by which the ground state gained.", "The ground state's band edges weren't searched for again with spin–orbit coupling, so its gap with that may be too wide."]}, "run_times": {"this_property": ["HSE06 single point with band energies (36 atoms, 4 k-points, bands at 6 k-points, spin-polarised): 4.3 min on 32 vCPUs (Intel Xeon)."]}}